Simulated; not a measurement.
{"formula": "SrCaPd5As2", "space_group": "P4/mmm", "property": "plasma frequency and Fermi velocity", "method": {"name": "r²SCAN", "program": "The DFT code and BoltzTraP2 26.3.1", "known_error": "In our tests on 28 metals, its plasma frequencies missed the measured ones by 13% in the median and were mostly too high, most of all in the magnets Fe and FeSn, at 1.7 and 2.6 times the measured."}, "notes": ["BoltzTraP2 interpolated the bands from 312 irreducible k-points. The sums over the Fermi surface are at 300 K, without spin–orbit coupling. The plasma frequency is Drude's, unscreened. All electrons are taken to have one mean free path λ, which isn't calculated. Correlations that make electrons heavier are left out."], "values": {"plasma_frequency_eV": 4.35, "rms_fermi_velocity_1e5_m_per_s": 6.16, "resistivity_times_mean_free_path_1e-16_ohm_m2": 17.2, "lowest_plasma_frequency_eV": 4.22, "highest_plasma_frequency_eV": 4.41, "resistivity_times_mean_free_path_along_best_axis_1e-16_ohm_m2": 16.5, "resistivity_times_mean_free_path_along_worst_axis_1e-16_ohm_m2": 18.6}, "structure": {"cell": {"a": 4.432, "c": 8.645}, "sites": [["Sr", "1a", 0, 0, 0], ["Ca", "1b", 0, 0, 0.5], ["Pd", "1d", 0.5, 0.5, 0.5], ["Pd", "4i", 0, 0.5, 0.283], ["As", "2h", 0.5, 0.5, 0.1613]], "relaxed_in": "r²SCAN", "starting_structure": "a calculated one from the Alexandria database"}, "ground_state": {"method": "r²SCAN", "program": "dft", "energy_above_hull_meV_per_atom": 44, "magnetic_order": "none"}, "notes_on_the_results": {"notes": ["The plasma frequency is 4.41 eV in the ab plane and 4.22 along c, with a root mean square of 4.35. On their own k-mesh, these sums have 0.36 states per eV and atom at the Fermi level.", "The resistivity times λ is 16.5 × 10⁻¹⁶ Ω m² in the ab plane and 18.6 along c, with a harmonic mean of 17.2."]}, "run_times": {"this_property": ["r²SCAN single point with band energies (9 atoms, 294 k-points, bands at 56 k-points): 18 s on 4 vCPUs (AMD EPYC).", "r²SCAN single point with band energies, 4 runs (9 atoms, 294 k-points): from 9 s (bands at 312 k-points) to 18 s (bands at 320 k-points) on 16 vCPUs (AMD EPYC), summing to 54 s.", "BoltzTraP2, band interpolation and Boltzmann transport, 3 runs (9 atoms, 5 bands): from 5 s (56 irreducible k-points) to 7 s (312 irreducible k-points) on 4 vCPUs (Intel Xeon), summing to 19 s.", "Together these used 17 vCPU-minutes."]}}